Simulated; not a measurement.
{"formula": "Mg3Au2Al7", "space_group": "R-3m", "property": "optical response and colour of a metal", "method": {"name": "r²SCAN", "program": "dft", "known_error": "In our tests on 21 metals, its reflectance near 633 nm missed the measured one by 4 percentage points in the median, but by 19 to 28 in copper, TiN and AuAl₂, and in an earlier test by 38 in VN."}, "notes": ["The spectrum is that of independent particles, without local fields or spin–orbit coupling. The free electrons' damping isn't calculated, but taken as 0.1 eV. The transitions between bands are smeared by 0.1 eV, and their lifetimes, which would smooth peaks and dips, are left out.", "A reflectance is a flat surface's at normal incidence, and the colour is that of its mirror reflection in daylight. They and ε are means over polarisations. The film is free-standing and has that mean ε, and the sunlight is AM1.5G. The sphere is far smaller than the wavelength, and a value for a range is a mean over photon energy.", "The lowest plasmon is taken as the first energy at which ε₁ rises through zero with an ε₂ under 2, or under 5 if that zero is sharp. The strongest peak of energy loss can lie far higher. Over 8 eV ε₁ often grazes zero, so the plasmon can be many eV wide, and another zero could have counted. Its energy hasn't been tested against measurement."], "structure": {"cell": {"a": 5.465, "c": 25.369}, "sites": [["Mg", "3a", 0, 0, 0], ["Mg", "6c", 0, 0, 0.1421], ["Au", "6c", 0, 0, 0.3347], ["Al", "3b", 0, 0, 0.5], ["Al", "18h", 0.1638, 0.8362, 0.2495]], "relaxed_in": "r²SCAN", "starting_structure": "a guess, made by putting other elements into a known structure and scaling its cell"}, "values": {"unscreened_plasma_energy_of_free_electrons_eV": 6.05, "least_unscreened_plasma_energy_over_polarisations_eV": 3.46, "polarisation_of_plasmon_and_onset": "across c", "lowest_plasmon_eV": 14.5, "interband_onset_eV": null, "reflectance_percent": {"450 nm": 78, "550 nm": 78, "633 nm": 77, "650 nm": 77}, "permittivity_at_633_nm": {"ε1": -24, "ε2": 33}, "interband_ε2": {"0.5 eV": 106, "0.75 eV": 78, "1 eV": 62, "1.25 eV": 57, "1.5 eV": 47, "2 eV": 31, "3 eV": 12, "5 eV": 2.6}, "plasmonic_quality_−ε1/ε2_at_633_nm": 0.75, "colour_CIELAB": {"L*": 91, "a*": -1, "b*": -1, "C*": 1}, "sunlight_absorbed_by_an_opaque_piece_percent": 22, "daylight_through_a_10_nm_film_percent": 11, "width_of_hyperbolic_range_eV": 0.0, "absorption_of_a_small_sphere_in_water_um2_per_um3": {"400 to 700 nm": 7.1, "700 to 1350 nm": 2.1}, "mean_interband_ε2_from_800_to_2500_nm": 66}, "ground_state": {"method": "r²SCAN", "program": "dft", "energy_above_hull_meV_per_atom": 131, "magnetic_order": "none"}, "notes_on_the_results": {"notes": ["The free electrons' plasma energy is 6.05 eV (7.0 across c and 3.5 along c). The plasmon is given for light polarised across c, where the crystal conducts best. With the transitions between bands, the lowest plasmon lies at 14.50 eV, where that polarisation's ε₁ rises through zero and ε₂, with the free electrons' part, is 0.54.", "For light polarised across c, the ε₂ of the transitions between bands is already over 1 at 0.3 eV, the lowest energy that is looked at, so no onset is given. A clear window, in which it stays under 1 just above the plasmon, is looked for only where the plasmon lies under 5 eV.", "At 633 nm, depending on the polarisation, it reflects 80% across c and 71% along c, a contrast of 9 points.", "The absorption of a small sphere of it in water has no strong, clear peak between 0.5 and 5 eV, but rises to 128 μm² per μm³ by 5 eV. The sphere's plasmon needs ε₁ near −3.5 and a small ε₂.", "From 0.45 eV to 1.54 eV, ε₁ is negative for one polarisation and positive for another. But to count as hyperbolic it has to be larger in size than ε₂ in both, and no such range is 0.05 eV wide. Within that stretch it comes nearest at 0.84 eV, where ε is −80 + 81i across c and 38 + 64i along c."]}, "run_times": {"this_property": ["r²SCAN single point with independent-particle optics (12 atoms, 256 k-points, 113 bands, k·p interpolation between the k-points): 89 s on 4 vCPUs (AMD EPYC)."]}}